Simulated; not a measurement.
{"formula": "Cu2CdSnSe2S2", "space_group": "Fmm2", "property": "point defect", "of": {"defect": "S on Se's site"}, "method": {"name": "HSE06 supercell at one k-point, with the atoms held where r²SCAN left them after a search in PBEsol, and corrected for its size", "program": "VASP 6.6.1, with our DFT code for the band gap and the permittivities, and pydefect 0.10.1 for the correction"}, "notes": ["Charges from +2 to −2 were calculated, in a supercell of 48 atoms whose images lie 10.6 Å apart. There, at one mean-value k-point, away from Γ, VASP relaxed 15 defect structures with PBEsol, and then, with r²SCAN, the best at each charge that the defect held. A relaxation stops, often at its first step in the second functional, once it is predicted to gain under 4 meV more in the first or 8 meV in the second, and that gain is counted. One that runs out of steps may have up to 50 meV left. The size correction (after Kumagai and Oba) uses a static permittivity of 12.5 to 12.8 by axis, from our DFT code's perturbation theory with r²SCAN. That functional gives this crystal a direct gap of only 0.19 eV, so the permittivity is a rough one, from a coarse k-mesh that avoids the points of high symmetry.", "An electron that might trap itself beside it wasn't sought. Only the nearest neighbours are listed, so longer bonds may be left out.", "The remaining notes are on the crystal's structure and ground state.", "r²SCAN puts Cu's and Ag's filled d levels too high, so such a compound's gap is typically 0.6 to 1.1 eV too narrow, and can close."], "values": {"host_band_gap_eV": 0.86, "stable_charges": [0], "transition_levels": []}, "structure": {"cell": {"a": 8.08, "b": 8.071, "c": 11.194}, "sites": [["Cu", "8b", 0.25, 0.25, 0], ["Cd", "4a", 0, 0, 0.2282], ["Sn", "4a", 0, 0, 0.7345], ["Se", "8d", 0.2464, 0, 0.8776], ["S", "8c", 0, 0.2393, 0.5976]], "relaxed_in": "r²SCAN", "starting_structure": "a calculated one from the Open Quantum Materials Database"}, "ground_state": {"method": "r²SCAN", "program": "our DFT code", "energy_above_hull_meV_per_atom": 20, "magnetic_order": "none"}, "notes_on_the_results": {"notes": ["VASP then ran HSE06 on one of the defect's structures and on the perfect cell, with the atoms held. Those are the states that were stable in r²SCAN or might become so, and the hybrid hasn't tested any other charge. The valence-band top is the perfect cell's highest level, moved by r²SCAN's step from its k-point to the true top, and the gap of 0.9 eV is HSE06's by our DFT code. These values leave out spin–orbit coupling, which narrows the ground state's gap by 0.02 eV.", "The defect is neutral at every Fermi level, with no level found in the gap. No positive state was found to be stable in the gap. No negative state was found to be stable in the gap.", "Counting from the valence-band top, the study from r²SCAN's energies, in the same gap, has no level in the gap.", "At a charge of 0, it has 2 Cu at 2.30 Å, 1 Sn at 2.46 Å and 1 Cd at 2.57 Å, where Se had 2 Cu at 2.44 Å, 1 Sn at 2.56 Å and 1 Cd at 2.64 Å."], "on_the_method": {"known_error": "This sort of defect wasn't checked systematically, but donors' levels deeper than 0.1 eV were 0.3 eV from measured ones on average, and anion vacancies' 0.5 eV."}}, "run_times": {"this_property": ["Our DFT code, r²SCAN single point (8 atoms, 4×4×4 k-mesh): 8 s on 4 vCPUs (AMD EPYC).", "Our DFT code, HSE06 single point with band energies, 2 runs (8 atoms, 75 k-points): 71 s (bands at 2 k-points) and 96 s (bands at 4 k-points) on 16 vCPUs (AMD EPYC).", "Our DFT code, HSE06 single point (8 atoms, 75 k-points): 55 s on 16 vCPUs (AMD EPYC).", "Our DFT code, r²SCAN single point with band energies (8 atoms, 5×5×5 k-mesh, bands at 4 k-points): 13 s on 4 vCPUs (AMD EPYC).", "Our DFT code, r²SCAN DFPT permittivity and Born charges with their ground state (8 atoms, 4×4×4 k-mesh): 3.3 min on 16 vCPUs (AMD EPYC).", "Our DFT code, r²SCAN DFPT Γ-point phonons with their ground state (8 atoms, 4×4×4 k-mesh): 11 min on 16 vCPUs (AMD EPYC).", "pydefect, finite-size charge corrections, 12 runs: 2 to 3 s each on 4 vCPUs (AMD EPYC), summing to 33 s.", "Its runs, timed or not, include those on the perfect crystal, and the semilocal search for the defect's structures."]}}